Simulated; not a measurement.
{"formula": "Nd2OSeF2", "space_group": "P6_3/m", "property": "band gap under pressure", "method": {"name": "r²SCAN, from cells of slightly less and more volume with the shape and atoms relaxed, at 0 K", "program": "our DFT code", "known_error": "In our tests of r²SCAN on nine mostly stiff crystals without moments, the gap's dE/d ln V was on average 1.0 eV from the measured one and its dE/dP 7 meV per GPa, though a soft crystal's error per GPa can be many times that; none of those tests used our PAW files with 4f in the core."}, "notes": ["The remaining notes are on the crystal's structure and ground state.", "Nd is calculated as trivalent, with its 4f electrons held in the core, so their moment and levels are left out. Its PAW file is pslibrary's, regenerated with an added f projector that was set by agreement with VASP.", "The gap in r²SCAN is usually too narrow, but the 4f levels that are left out, above all Pr's and Tb's, can really lie inside a wide gap, and make the real one narrower still."], "caution": "Some of these results are doubtful; see the notes after them.", "values": {"gap_slope_with_pressure_meV_per_GPa": null, "gap_slope_with_log_volume_eV": null, "least_direct_gap_slope_with_log_volume_eV": null, "hydrostatic_bulk_modulus_GPa": 88.8}, "structure": {"cell": {"a": 13.825, "c": 3.89}, "sites": [["Nd", "6h", 0.0552, 0.289, 0.25], ["Nd", "6h", 0.1191, 0.6038, 0.25], ["O", "6h", 0.4272, 0.0149, 0.25], ["Se", "6h", 0.4861, 0.2813, 0.25], ["F", "6h", 0.0672, 0.7522, 0.25], ["F", "6h", 0.2097, 0.108, 0.25]], "relaxed_in": "r²SCAN", "starting_structure": "a calculated one from the Materials Project"}, "ground_state": {"method": "r²SCAN", "program": "our DFT code", "energy_above_hull_meV_per_atom": 0, "band_gap_eV": 3.17, "magnetic_order_without_4f_moments": "none"}, "notes_on_the_results": {"notes": ["With 2% less and more volume (steps of 0.02 in ln V), and the shape and atoms relaxed, the pressure changes by +1.86 and −1.69 GPa, which is a bulk modulus of 88.8 GPa. Each 1% of volume changes a by 0.38% and c by 0.23%.", "The r²SCAN gap changes by −29 meV when squeezed and by +10 meV when stretched. Those make no single slope. The squeezed side alone gives a dE/d ln V of 1.45 eV and the stretched side 0.50, and neither counts as a result.", "The least direct gap changes by −27 meV when squeezed and by +10 meV when stretched. Those make no single slope. The squeezed side alone gives a dE/d ln V of 1.34 eV and the stretched side 0.50, and neither counts as a result."]}, "run_times": {"this_property": ["Our DFT code, r²SCAN relaxation in a fixed cell, 5 runs (36 atoms, 90 k-points): from 63 s (3 steps) to 93 s (4 steps) on 16 vCPUs (Intel Xeon), summing to 6.5 min.", "Our DFT code, r²SCAN single point with band energies, 3 runs (36 atoms, 24 k-points): from 19 s (bands at 32 k-points) to 36 s (bands at 31 k-points) on 16 vCPUs, summing to 80 s.", "Together these used 2.1 vCPU-hours."]}}